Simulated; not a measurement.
{"formula": "ZrV2Se4", "space_group": "Cm", "property": "lattice thermal conductivity", "of": {"temperature_K": 300}, "method": {"name": "the phonons' Boltzmann equation with three-phonon, four-phonon and isotope scattering but none by spins, and wave-like tunnelling between branches, on forces from r²SCAN", "program": "The DFT code, phono3py 4.13 and FourPhonon 1.3, with our own scripts for the force constants", "known_error": "In our test of r²SCAN near 300 K on 44 crystals that are bonded in three dimensions, it lay typically 13% above single crystals' measured values and 50% above polycrystals', and one in ten was off by a factor of 2. None of those was a metal or a magnet, or held hydrogen."}, "notes": ["The crystal is taken as perfectly ordered, and any mixing of its elements on one kind of site, as in a solid solution, would usually lower the conductivity, and greatly if their masses differ widely.", "The conductivity is a mean over directions, for the perfect lattice as it is at 0 K, whether or not that survives to this temperature.", "The force constants were fitted to the forces in 100 randomly displaced supercells, with Born charges found by perturbation theory with PBEsol+U, on the crystal as relaxed in that, with a U of 2.4 eV on V.", "The strongest bonds set the cubic forces' share, which says little of a loosely held atom.", "The carriers' medians are weighted by the heat that each mode carries, and that of the free path needn't be the product of the other two. These medians follow whichever modes still carry the heat, so more scattering can raise them.", "Branches are counted from the lowest at each wavevector.", "The phonons' mesh has 1,530 wavevectors, and a listed mode's share of the heat is that of all its equivalent wavevectors together. The modes nearest Γ also stand for the longer waves that the mesh misses, so their shares, and those of the lowest frequencies, depend on the mesh.", "Tunnelling between branches is in the conductivity, and is left out of the shares of the heat and of the medians.", "The grains' walls are taken to scatter every phonon. The values by axis within one grain include tunnelling.", "An element's sites are numbered in the order in which the structure lists them.", "The heat capacity and the diffusivity too are the vibrations' alone.", "Wavevectors q are in the reciprocal axes of the conventional cell.", "The remaining notes are on the crystal's structure and ground state.", "r²SCAN can choose the wrong magnetic order, or give one to a crystal that really has none."], "caution": "The crystal's structure or ground state is in some doubt; see the notes after the results.", "structure": {"cell": {"a": 13.728, "b": 3.717, "c": 6.501, "beta": 116.84}, "sites": [["Zr", "2a", 0, 0, 0], ["V", "2a", 0.2559, 0, 0.2853], ["V", "2a", 0.5111, 0, 0.5727], ["Se", "2a", 0.1404, 0, 0.8331], ["Se", "2a", 0.3673, 0, 0.7286], ["Se", "2a", 0.626, 0, 0.3228], ["Se", "2a", 0.888, 0, 0.2654]], "relaxed_in": "r²SCAN", "starting_structure": "a calculated one, made by putting other elements into a structure from the Materials Project or the Crystallography Open Database and relaxing it with the learned potential PET-OMat"}, "values": {"conductivity_W_per_m_K": 5.4, "conductivity_by_axis_W_per_m_K": {"a": 4.8, "b": 6.5, "c": 4.4}, "principal_conductivities_W_per_m_K": [4.2, 5.5, 6.5], "isotopically_pure_conductivity_W_per_m_K": 5.5, "conductivity_in_100_nm_grains_W_per_m_K": 3.5, "conductivity_by_axis_within_one_100_nm_grain_W_per_m_K": {"a": 2.9, "b": 4.5, "c": 2.7}, "frequency_below_which_heat_is_carried_in_100_nm_grains_cm-1": {"50%": 66, "90%": 141}, "percent_of_heat_by_the_lowest_three_branches_in_100_nm_grains": 75, "lattice_thermal_diffusivity_mm2_per_s": 2.9, "isochoric_heat_capacity_MJ_per_m3_K": 1.85, "heat_carriers": {"median_free_path_nm": 42, "median_speed_km_per_s": 2.4, "median_lifetime_ps": 15, "percent_of_heat_capacity_that_carries_half_the_heat": 1.4}, "frequency_below_which_heat_is_carried_cm-1": {"50%": 54, "90%": 120}, "percent_of_heat_by_frequency_cm-1": {"0 to 20": 7, "20 to 40": 27, "40 to 60": 23, "60 to 80": 19, "80 to 100": 9, "100 to 120": 5, "120 to 140": 3, "140 to 160": 2, "over 160": 5}, "percent_of_heat_by_branch": {"1": 31, "2": 23, "3": 29, "4": 2, "5": 3, "6": 3, "7 to 21": 9}, "modes_that_carry_the_most_heat": [{"branch": 3, "at": "q = (1/5, 0, 0)", "equivalent_wavevectors": 2, "frequency_cm-1": 24, "speed_km_per_s": 4.4, "lifetime_ps": 120, "percent_of_heat": 2.7}, {"branch": 3, "at": "q = (0, 1/17, 0)", "equivalent_wavevectors": 2, "frequency_cm-1": 24, "speed_km_per_s": 4.4, "lifetime_ps": 100, "percent_of_heat": 2.4}, {"branch": 3, "at": "q = (0, 0, 1/9)", "equivalent_wavevectors": 2, "frequency_cm-1": 29, "speed_km_per_s": 4.5, "lifetime_ps": 67, "percent_of_heat": 1.8}, {"branch": 1, "at": "q = (1/5, 1/17, 0)", "equivalent_wavevectors": 4, "frequency_cm-1": 19, "speed_km_per_s": 2.5, "lifetime_ps": 120, "percent_of_heat": 1.6}, {"branch": 3, "at": "q = (1/5, 1/17, −1/9)", "equivalent_wavevectors": 4, "frequency_cm-1": 36, "speed_km_per_s": 4.2, "lifetime_ps": 38, "percent_of_heat": 1.5}, {"branch": 3, "at": "q = (0, 1/17, 1/9)", "equivalent_wavevectors": 4, "frequency_cm-1": 39, "speed_km_per_s": 4.5, "lifetime_ps": 26, "percent_of_heat": 1.2}, {"branch": 2, "at": "q = (1/5, 0, −1/9)", "equivalent_wavevectors": 2, "frequency_cm-1": 16, "speed_km_per_s": 2.5, "lifetime_ps": 120, "percent_of_heat": 1.0}, {"branch": 3, "at": "q = (1/5, 0, −1/9)", "equivalent_wavevectors": 2, "frequency_cm-1": 30, "speed_km_per_s": 4.7, "lifetime_ps": 32, "percent_of_heat": 0.9}], "heat_capacity_weighted_anharmonic_linewidth_percent_of_frequency": 0.91, "cubic_forces_at_classical_thermal_displacements_percent_of_harmonic": 18, "four_phonon_percent_of_heat_carrying_phonons_scattering": 3, "tunnelling_percent_of_conductivity": 2}, "ground_state": {"method": "r²SCAN", "program": "dft", "energy_above_hull_meV_per_atom": 0, "magnetic_order": "antiferromagnetic"}, "notes_on_the_results": {"notes": ["The direction of the lowest principal value lies 23° from c.", "The forces are those of the antiferromagnetic state that was calculated, at 0 K. Its spins then have less symmetry than the crystal, so the fit averages the force constants over their domains, and misses the harmonic forces by 1.4%. Heat that the spins carry is left out, and so is their scattering of phonons. That scattering would lower the lattice's part, above all where the spins are disordered. In our test at 300 K, MnF₂, MnO and MnTe, and NiO and Fe₂O₃ with a U, came out at 0.7 to 1.4 times their measured conductivities, but Cr₂O₃ at 3.4 times.", "The conductivity would be 4% higher without four-phonon scattering, and unchanged in the relaxation-time approximation.", "Our own correction for the longest sound waves, which phono3py's mesh samples poorly, gives 10% of the conductivity.", "By the fitted force constants, the lowest optical mode at Γ is 91 cm⁻¹, moving the atoms mostly along b, with 54% of its kinetic energy on Se (25% on Se1 and 19% on Se2), 32% on Zr and 13% on V (12% on V2); and the lowest mode of the waves that double the cell, at q = (1, 0, 1/2), is 49 cm⁻¹, with 59% of its kinetic energy on Se (18% on Se2 and 15% on Se1), 21% on Zr and 20% on V (10% on V1). A mode can be low because its atoms are heavy, so these shares needn't show which atom is held most loosely.", "A separate calculation of its harmonic spectrum, by frozen waves, found no imaginary mode at its own wavevectors.", "The remaining notes are on the crystal's structure and ground state.", "In its magnetic order, a distortion shifts atoms by up to 0.02 Å, which is averaged out in the structure that is given.", "Without a U, the gap in r²SCAN of a compound with moments on an open d shell can be several times too narrow."]}, "run_times": {"this_property": ["Drawing of randomly displaced supercells: 2 s on 4 vCPUs (AMD EPYC).", "r²SCAN single point, 104 runs (spin-polarised): from 49 s (42 atoms, 24 k-points) to 4.2 min (70 atoms, 36 k-points) on 16 vCPUs, summing to 3.3 h.", "PBEsol+U single point, 4 runs (14 atoms, spin-polarised): from 15 s (3×3×3 k-mesh, light settings) to 34 s (48 k-points) on 4 vCPUs (AMD EPYC), summing to 97 s.", "PBEsol+U single point, 2 runs (14 atoms, spin-polarised): 33 s (150 k-points) and 46 s (192 k-points) on 16 vCPUs (AMD EPYC).", "PBEsol+U search for the lowest filling of the orbitals, 2 runs (14 atoms, 8 k-points, spin-polarised, light settings): 8 to 11 s each on 4 vCPUs (AMD EPYC).", "PBEsol+U relaxation (14 atoms, 64 k-points, spin-polarised, 6 steps): 28 s on 16 vCPUs (AMD EPYC).", "PBEsol+U single point with band energies, 3 runs (14 atoms, 150 k-points, spin-polarised): from 26 s (bands at 15 k-points) to 90 s (bands at 259 k-points) on 16 vCPUs (AMD EPYC), summing to 2.4 min.", "PBEsol+U DFPT permittivity and Born charges with their ground state (14 atoms, 150 k-points, 252-point k-mesh for the density and further k-points of its own for the field's response, spin-polarised): 6.1 min on 32 vCPUs (AMD EPYC).", "phono3py and FourPhonon, phonon Boltzmann transport with three-phonon scattering and randomly sampled four-phonon processes, after a fit of force constants to given forces (7 atoms, 1,530 three-phonon q-points): 5.2 min on 16 vCPUs (AMD EPYC).", "Together these used 59 vCPU-hours."]}}